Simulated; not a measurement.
{"formula": "Tl2HgSnSe4", "space_group": "I-42m", "property": "surface energy and band edges", "of": {"face": "(1 1 0)", "termination": "half a plane of Tl, with Se at 0.85 Å beneath it as cut"}, "method": {"name": "r²SCAN+rVV10 on a slab, with HSE06 for the band edges that are marked so", "program": "dft", "known_error": "In our tests on ten faces, ionisation energies were on average 0.4 eV off in HSE06 and 0.8 in r²SCAN, and up to 1.1 and 1.7 too low (MgO), and seven faces' affinities 0.3 and 0.4 eV off on average, and up to 0.9 and 1.2; the surface energy is untested."}, "notes": ["The cut leaves half of one plane on each side, and a face that ends in a whole plane can have very different values.", "The slab is bare and stoichiometric. A learned potential (PET-OMat) chose its cut and starting positions, from which r²SCAN+rVV10 relaxed it, with its middle held. A reconstruction may have been missed.", "The remaining notes are on the crystal's structure and ground state.", "Without spin–orbit coupling, a narrow gap in r²SCAN+rVV10 of a compound of Sb, Te, Hg or Tl can be too wide as well as too narrow."], "values": {"surface_energy_J_per_m2": 0.31, "ionisation_energy_eV": 4.4, "electron_affinity_eV": 3.59, "ionisation_energy_hse06_eV": 4.49, "electron_affinity_hse06_eV": 3.35, "gap_at_face_eV": 0.81, "tensile_surface_stress_averaged_over_directions_N_per_m": 0.3, "outer_atoms_move_out_from_slab_middle_A": {"Tl": -0.36}}, "structure": {"cell": {"a": 8.029, "c": 6.931}, "sites": [["Tl", "4c", 0, 0.5, 0], ["Hg", "2a", 0, 0, 0], ["Sn", "2b", 0, 0, 0.5], ["Se", "8i", 0.1749, 0.1749, 0.2681]], "relaxed_in": "r²SCAN+rVV10", "starting_structure": "a calculated one from the Materials Project", "slab": {"atoms": 32, "thickness_A": 22.7, "surface_cell": {"a": 6.65, "b": 6.65, "gamma": 117.2}}}, "ground_state": {"method": "r²SCAN+rVV10", "program": "dft", "energy_above_hull_meV_per_atom": 0, "magnetic_order": "none"}, "notes_on_the_results": {"notes": ["The cut breaks 20.3 Tl–Se (3.37 to 3.50 Å) bonds per nm², besides 5.1 Tl–Tl (3.47 Å) contacts, for the two new faces together.", "The values leave out spin–orbit coupling, which takes the crystal's gap from 0.81 to 0.72 eV, and can move both band edges."]}, "run_times": {"this_property": ["The learned potential PET-OMat, first guess at the structure, which DFT may not use (8 atoms): 7 s on 4 vCPUs (AMD EPYC).", "The learned potential PET-OMat, screening and relaxations of candidate slabs, 4 runs (at most 128 atoms): from 65 s (1 face) to 6.2 min (12 faces) on 16 vCPUs (AMD EPYC), summing to 14 min.", "r²SCAN+rVV10 relaxation in a fixed cell, 2 runs (24 atoms, cell with vacuum): 27 s (12 k-points, 5 steps) and 66 s (16 k-points, 6 steps) on 16 vCPUs (AMD EPYC).", "r²SCAN+rVV10 single point, 3 runs (cell with vacuum): from 23 s (24 atoms, 20 k-points) to 2.4 min (56 atoms, 15 k-points) on 16 vCPUs (AMD EPYC), summing to 3.4 min.", "r²SCAN+rVV10 single point, 4 runs (8 atoms): from 22 s (150 k-points) to 3.0 min (1,040 k-points) on 4 vCPUs, summing to 4.8 min.", "r²SCAN+rVV10 single point (56 atoms, 40 k-points, cell with vacuum): 9 s on one H100 GPU.", "r²SCAN+rVV10 relaxation in a fixed cell (32 atoms, 16 k-points, cell with vacuum, 6 steps): 1.9 min on 4 vCPUs (AMD EPYC 9R45).", "r²SCAN+rVV10 relaxation in a fixed cell (40 atoms, 12 k-points, cell with vacuum, 6 steps): 63 s on 16 vCPUs (Intel Xeon).", "r²SCAN+rVV10 single point, 7 runs: from 24 s (32 atoms, 25 k-points, cell with vacuum) to 7.3 min (64 atoms, 35 k-points, cell with vacuum) on 16 vCPUs, summing to 24 min.", "r²SCAN+rVV10 single point, 3 runs: from 17 s (24 atoms, 6 k-points, cell with vacuum) to 28 s (24 atoms, 9 k-points, cell with vacuum) on 4 vCPUs (AMD EPYC), summing to 65 s.", "r²SCAN+rVV10 single point with band energies, 2 runs: 4 s (8 atoms, 4×4×4 k-mesh, bands at 1 k-point) and 3.6 min (32 atoms, 25 k-points, bands at 20 k-points, cell with vacuum) on 4 vCPUs.", "r²SCAN+rVV10 single point with band energies (40 atoms, 20 k-points, bands at 16 k-points, cell with vacuum): 96 s on 16 vCPUs (Intel Xeon).", "HSE06 single point with band energies (8 atoms, 4×4×4 k-mesh, bands at 2 k-points): 45 s on 16 vCPUs (AMD EPYC).", "HSE06 single point, 2 runs (24 atoms, cell with vacuum): 2.0 min (9 k-points) and 2.1 min (6 k-points) on 16 vCPUs (Intel Xeon).", "r²SCAN+rVV10 single point with band energies (8 atoms, 5×5×5 k-mesh, bands at 1 k-point): 14 s on 4 vCPUs (Intel Xeon Platinum 8488C).", "Together these used 14 vCPU-hours and 9 s of an H100.", "These runs were for 5 cuts of its faces together."]}}